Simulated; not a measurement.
{"formula": "Ag2Al2SeS3", "space_group": "C2", "property": "piezoelectric response", "method": {"name": "r²SCAN, from the Berry phases and stresses of strained cells, the Born charges and the vibrations at Γ, at 0 K", "program": "dft", "known_error": "In our tests of r²SCAN on three crystals like wurtzite, d₃₃ was 2 to 20% from the measured one, and a soft crystal's coefficients, or those whose electrons' and atoms' parts largely cancel, can be much further off."}, "notes": ["The coefficients are the independent ones of one domain, in Voigt's notation, with x along a and y in the plane of a and b. e is for a held strain, and d for a free crystal.", "The remaining notes are on the crystal's structure and ground state.", "r²SCAN puts Cu's and Ag's filled d levels too high, so such a compound's gap is typically 0.6 to 1.1 eV too narrow, and can close."], "values": {"largest_longitudinal_e_C_per_m2": 0.31, "largest_longitudinal_d_pC_per_N": 6.4, "largest_shear_d_pC_per_N": 15.4, "size_of_hydrostatic_d_pC_per_N": 0.2, "largest_longitudinal_g_mV_m_per_N": 87.5, "largest_thickness_coupling_k2_percent": 1.3, "largest_shear_thickness_coupling_k2_percent": 5.9, "largest_clamped_film_e31f_C_per_m2": 0.37, "largest_harvesting_figure_GPa": 1.9, "e_C_per_m2": {"e14": 0.0, "e16": 0.22, "e21": 0.29, "e22": 0.03, "e23": -0.27, "e25": -0.15, "e34": -0.21, "e36": -0.19}, "d_pC_per_N": {"d14": 1.8, "d16": 8.8, "d21": 5.7, "d22": 0.6, "d23": -6.1, "d25": -5.0, "d34": -9.7, "d36": -9.1}, "elastic_constants_GPa": {"C11": 91.4, "C12": 57.4, "C13": 50.9, "C22": 85.3, "C23": 58.0, "C33": 94.5, "C44": 25.7, "C55": 16.5, "C66": 25.7, "C15": -8.8, "C25": 0.0, "C35": 2.8, "C46": -4.7}}, "structure": {"cell": {"a": 11.923, "b": 5.751, "c": 5.847, "beta": 118.54}, "sites": [["Ag", "4c", 0.134, 0, 0.8711], ["Al", "4c", 0.127, 0.5176, 0.3822], ["Se", "2a", 0, 0.2956, 0], ["S", "2b", 0, 0.7198, 0.5], ["S", "4c", 0.2508, 0.2668, 0.7026]], "relaxed_in": "r²SCAN", "starting_structure": "a calculated one from the Open Quantum Materials Database"}, "ground_state": {"method": "r²SCAN", "program": "dft", "energy_above_hull_meV_per_atom": 3, "magnetic_order": "none"}, "notes_on_the_results": {"notes": ["The longitudinal e is largest in size along (x, y, z) = (−0.79, 0.59, 0.18), at +0.31 C/m². Of that, −0.63 comes from the electrons with the atoms held, and +0.94 from the atoms' shifts.", "A plate's most nearly longitudinal thickness vibration has a coupling k² of up to 1.3%, with the plate's normal along (x, y, z) = (−0.80, 0.59, 0.14). Along it, the static permittivity with the cell held is 7.8, and the stiffness against stretching is 102 GPa. A shear thickness vibration's k² is up to 5.9%, with the normal along (x, y, z) = (−0.38, 0.71, 0.59).", "In a film that its substrate holds in the plane, the transverse coefficient e₃₁,f, which is the charge on its faces for a stretch in the plane, is up to 0.37 C/m² in size, with the film's normal along (x, y, z) = (−0.83, 0.53, 0.18). The harvesting figure e₃₁,f²/ε is up to 1.9 GPa, with the normal along (x, y, z) = (−0.83, 0.53, 0.18), where the film's relative permittivity is 7.9.", "In size, the largest longitudinal d is 6.4 pC/N, along (x, y, z) = (0.16, 0.57, 0.81). The largest voltage coefficient g of a plate with electrodes on its faces, which is d over the free crystal's permittivity, both along its normal, is 87.5 mV m/N, along (x, y, z) = (0.17, 0.56, 0.81). The largest shear coefficient of any cut is 15.4 pC/N in size, with the field along (x, y, z) = (−0.56, 0.00, 0.83), and the shear in the plane normal to the field. The hydrostatic coefficient, which is the polarisation that an equal pressure on all sides gives, is 0.2 pC/N in size. For a field along the polar axis, in whichever sense gives the larger result, the least of the three principal strain coefficients is −6.2 pC/N."]}, "run_times": {"this_property": ["r²SCAN DFPT Γ-point phonons, permittivity and Born charges with their ground state (8 atoms, 96 k-points, 192-point k-mesh for the field's response in a reduced basis): 3.8 min on 16 vCPUs (AMD EPYC).", "r²SCAN single point with Berry-phase polarisation, 9 runs (8 atoms, 5×5×5 k-mesh): 16 to 25 s each on 4 vCPUs (AMD EPYC), summing to 3.0 min.", "Together these used 72 vCPU-minutes."]}}